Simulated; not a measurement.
{"formula": "La8Co3Pt2", "space_group": "C2/m", "property": "plasma frequency and Fermi velocity", "method": {"name": "r²SCAN", "program": "The DFT code and BoltzTraP2 26.3.1", "known_error": "In our tests on 28 metals, its plasma frequencies missed the measured ones by 13% in the median and were mostly too high, most of all in the magnets Fe and FeSn, at 1.7 and 2.6 times the measured."}, "notes": ["BoltzTraP2 interpolated the bands from 1204 irreducible k-points. The sums over the Fermi surface are at 300 K, without spin–orbit coupling. The plasma frequency is Drude's, unscreened. All electrons are taken to have one mean free path λ, which isn't calculated. Correlations that make electrons heavier are left out.", "The remaining notes are on the crystal's structure and ground state.", "r²SCAN puts the magnetic metals Cr, Fe and Co too low in energy beside many of their compounds, so one that has been made can seem unstable, most of all where that element is among its competing phases."], "values": {"plasma_frequency_eV": 1.87, "rms_fermi_velocity_1e5_m_per_s": 2.45, "resistivity_times_mean_free_path_1e-16_ohm_m2": 37.4, "lowest_plasma_frequency_eV": 1.58, "highest_plasma_frequency_eV": 2.17, "resistivity_times_mean_free_path_along_best_axis_1e-16_ohm_m2": 29.0, "resistivity_times_mean_free_path_along_worst_axis_1e-16_ohm_m2": 48.5}, "structure": {"cell": {"a": 14.937, "b": 7.99, "c": 6.884, "beta": 107.93}, "sites": [["La", "4i", 0.1103, 0, 0.414], ["La", "4i", 0.3945, 0, 0.5832], ["La", "8j", 0.1169, 0.2343, 0.9078], ["Co", "2a", 0, 0, 0], ["Co", "4h", 0, 0.2573, 0.5], ["Pt", "4i", 0.2604, 0, 0.8332]], "relaxed_in": "r²SCAN", "starting_structure": "a calculated one from the Alexandria database"}, "ground_state": {"method": "r²SCAN", "program": "dft", "energy_above_hull_meV_per_atom": 139, "magnetic_order": "none"}, "notes_on_the_results": {"notes": ["The plasma frequency is 2.17 eV at 7° from a, 1.82 along b and 1.58 at 7° from the normal to the ab plane, with a root mean square of 1.87. On their own k-mesh, these sums have 0.67 states per eV and atom at the Fermi level.", "The resistivity times λ is 29.0 × 10⁻¹⁶ Ω m² at 9° from a, 39.8 along b and 48.5 at 9° from the normal to the ab plane, with a harmonic mean of 37.4."]}, "run_times": {"this_property": ["r²SCAN single point with band energies, 8 runs (13 atoms, 120 k-points): from 21 s (bands at 66 k-points) to 61 s (bands at 602 k-points) on 16 vCPUs (AMD EPYC), summing to 5.7 min.", "BoltzTraP2, band interpolation and Boltzmann transport, 4 runs (13 atoms): from 3 s (6 bands, 66 irreducible k-points) to 9 s (7 bands, 1,204 irreducible k-points) on 4 vCPUs (AMD EPYC), summing to 18 s.", "Together these used 92 vCPU-minutes."]}}